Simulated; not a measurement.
{"series": "A radical breaks one of a surface atom's bonds (the etchant: H; the surface: Si(110), with one F on each top Si atom; the site: 1; the atom's end groups at first: F; the atom that the radical attacks: the reacting one; the kind of bond: one to the solid; the earlier steps' gas: F₂)", "what_changes": "the number of earlier steps on that atom, and where an atom has unlike bonds the one that breaks", "about": "These values are gathered from the members' own records, and the series may have further members that aren't given here. A pair of members is compared in the methods that have both. The methods disagree on it if two put it in opposite orders, each by more than any stated margin, and it's otherwise too close to tell if one is within that margin. Signs are counted likewise. A percentage is null where the mean size is within the margin. Agreement between methods doesn't show that they're right.", "quantities": [{"quantity": "the largest rise on the whole way from the reactants to the products, any desorption included, in eV", "methods_and_checks": [{"for": ["0, (*Si)(*SiF)₂SiF, bond to *Si (a back bond)", "1, (*Si)(*SiF)SiF₂, bond to *SiF (a chain bond)"], "about": "Plane-wave PAW DFT on slabs in VASP 6.6.1, with no zero-point terms. A learned potential proposed the structures, r²SCAN+rVV10 converged them, and any other method is a single point on those. For five abstractions of H from silanes and germane by H or Br atoms in the gas, whose measured activation energies are 0.03 to 0.22 eV, r²SCAN+rVV10 and HSE06-D3(BJ) gave no barrier, and CCSD(T) on r²SCAN+rVV10's paths was 67% too low, so all missed our mark. The highest step of one atom's removal didn't predict the measured activation energies of eight whole etches of Si and SiO₂, and missed our mark. Three of those, all by halogens or their atoms, had a stage for which no path to a stable product was found, and the other five were off by 0.8 eV on average (about 80%). These checks, and any counts of repeated searches, are from calculations in our DFT code, another code. The quickest 26 of 28 steps that were searched afresh in both codes had the same sort of outcome, though in one a search found only a part of the path. Their r²SCAN+rVV10 barriers and other energies differed by a mean 0.018 eV (under 2%), and by at most 0.05 eV but for two reaction energies (0.13 and 0.28 eV), whose searches probably found different products. The other 2 weren't compared. RPBE has no dispersion term, so can put a state that dispersion binds, as it does a large adsorbed molecule, far too high. The methods' agreement is therefore also counted without it. A value “on a cluster” is a hybrid's on the slab, corrected to the named method on a cluster that is cut from it, and so isn't independent of that hybrid's."}, {"for": ["0, (*Si)(*SiF)₂SiF, bond to *SiF (a chain bond)", "1, (*Si)(*SiF)SiF₂, bond to *Si (a back bond)", "2, (*Si)SiF₃, bond to *Si (a back bond)"], "about": "Plane-wave PAW DFT on slabs in VASP 6.6.1, with no zero-point terms. A learned potential proposed the structures, r²SCAN+rVV10 converged them, and any other method is a single point on those. For five abstractions of H from silanes and germane by H or Br atoms in the gas, whose measured activation energies are 0.03 to 0.22 eV, r²SCAN+rVV10 and HSE06-D3(BJ) gave no barrier, and CCSD(T) on r²SCAN+rVV10's paths was 67% too low, so all missed our mark. The highest step of one atom's removal didn't predict the measured activation energies of eight whole etches of Si and SiO₂, and missed our mark. Three of those, all by halogens or their atoms, had a stage for which no path to a stable product was found, and the other five were off by 0.8 eV on average (about 80%). These checks, and any counts of repeated searches, are from calculations in our DFT code, another code. The quickest 26 of 28 steps that were searched afresh in both codes had the same sort of outcome, though in one a search found only a part of the path. Their r²SCAN+rVV10 barriers and other energies differed by a mean 0.018 eV (under 2%), and by at most 0.05 eV but for two reaction energies (0.13 and 0.28 eV), whose searches probably found different products. The other 2 weren't compared. RPBE has no dispersion term, so can put a state that dispersion binds, as it does a large adsorbed molecule, far too high. The methods' agreement is therefore also counted without it."}], "members": [{"member": "0, (*Si)(*SiF)₂SiF, bond to *Si (a back bond)", "note": "No saddle was found. Its own record lists a doubt.", "r²SCAN+rVV10": 0.0}, {"member": "0, (*Si)(*SiF)₂SiF, bond to *SiF (a chain bond)", "note": "No path was found. A search for the etchant's first reaction there has a record of its own."}, {"member": "1, (*Si)(*SiF)SiF₂, bond to *Si (a back bond)", "note": "No path was found. A search for the etchant's first reaction there has a record of its own. Earlier steps pressed their atoms into a tight place, and the value includes the relief of any strain there. In r²SCAN+rVV10 a rough line to a product, with no converged saddle, rose by 0.20 eV, before any desorption."}, {"member": "1, (*Si)(*SiF)SiF₂, bond to *SiF (a chain bond)", "note": "No saddle was found. Its own record lists a doubt. Earlier steps pressed their atoms into a tight place, and the value includes the relief of any strain there.", "r²SCAN+rVV10": 0.0}, {"member": "2, (*Si)SiF₃, bond to *Si (a back bond)", "note": "No path was found. Earlier steps left its group in a pit, and the value includes the relief of any strain there. In r²SCAN+rVV10 a rough line to a product, with no converged saddle, rose by 0.49 eV, before any desorption."}]}, {"quantity": "the reaction energy, in eV", "methods_and_checks": [{"for": ["0, (*Si)(*SiF)₂SiF, bond to *Si (a back bond)", "1, (*Si)(*SiF)SiF₂, bond to *SiF (a chain bond)"], "about": "Plane-wave PAW DFT on slabs in VASP 6.6.1, with no zero-point terms. A learned potential proposed the structures, r²SCAN+rVV10 converged them, and any other method is a single point on those. For five abstractions of H from silanes and germane by H or Br atoms in the gas, whose measured activation energies are 0.03 to 0.22 eV, r²SCAN+rVV10 and HSE06-D3(BJ) gave no barrier, and CCSD(T) on r²SCAN+rVV10's paths was 67% too low, so all missed our mark. The highest step of one atom's removal didn't predict the measured activation energies of eight whole etches of Si and SiO₂, and missed our mark. Three of those, all by halogens or their atoms, had a stage for which no path to a stable product was found, and the other five were off by 0.8 eV on average (about 80%). These checks, and any counts of repeated searches, are from calculations in our DFT code, another code. The quickest 26 of 28 steps that were searched afresh in both codes had the same sort of outcome, though in one a search found only a part of the path. Their r²SCAN+rVV10 barriers and other energies differed by a mean 0.018 eV (under 2%), and by at most 0.05 eV but for two reaction energies (0.13 and 0.28 eV), whose searches probably found different products. The other 2 weren't compared. RPBE has no dispersion term, so can put a state that dispersion binds, as it does a large adsorbed molecule, far too high. The methods' agreement is therefore also counted without it. A value “on a cluster” is a hybrid's on the slab, corrected to the named method on a cluster that is cut from it, and so isn't independent of that hybrid's."}, {"for": ["0, (*Si)(*SiF)₂SiF, bond to *SiF (a chain bond)", "1, (*Si)(*SiF)SiF₂, bond to *Si (a back bond)", "2, (*Si)SiF₃, bond to *Si (a back bond)"], "about": "Plane-wave PAW DFT on slabs in VASP 6.6.1, with no zero-point terms. A learned potential proposed the structures, r²SCAN+rVV10 converged them, and any other method is a single point on those. For five abstractions of H from silanes and germane by H or Br atoms in the gas, whose measured activation energies are 0.03 to 0.22 eV, r²SCAN+rVV10 and HSE06-D3(BJ) gave no barrier, and CCSD(T) on r²SCAN+rVV10's paths was 67% too low, so all missed our mark. The highest step of one atom's removal didn't predict the measured activation energies of eight whole etches of Si and SiO₂, and missed our mark. Three of those, all by halogens or their atoms, had a stage for which no path to a stable product was found, and the other five were off by 0.8 eV on average (about 80%). These checks, and any counts of repeated searches, are from calculations in our DFT code, another code. The quickest 26 of 28 steps that were searched afresh in both codes had the same sort of outcome, though in one a search found only a part of the path. Their r²SCAN+rVV10 barriers and other energies differed by a mean 0.018 eV (under 2%), and by at most 0.05 eV but for two reaction energies (0.13 and 0.28 eV), whose searches probably found different products. The other 2 weren't compared. RPBE has no dispersion term, so can put a state that dispersion binds, as it does a large adsorbed molecule, far too high. The methods' agreement is therefore also counted without it."}], "members": [{"member": "0, (*Si)(*SiF)₂SiF, bond to *Si (a back bond)", "note": "Its own record lists a doubt.", "r²SCAN+rVV10": -0.99, "CCSD(T) on a cluster": -0.9, "HSE06-D3(BJ)": -0.85, "rev-vdW-DF2": -1.05, "RPBE": -0.81, "ωB97M-V on a cluster": -0.93}, {"member": "0, (*Si)(*SiF)₂SiF, bond to *SiF (a chain bond)", "note": "Its own record lists a doubt. A search for the etchant's first reaction there has a record of its own. It ends as Si49–H85–Si58, with the radical bridging the two atoms whose bond has parted.", "r²SCAN+rVV10": -0.44, "HSE06-D3(BJ)": -0.25, "rev-vdW-DF2": -0.54, "RPBE": -0.22}, {"member": "1, (*Si)(*SiF)SiF₂, bond to *Si (a back bond)", "note": "Its own record lists a doubt. A search for the etchant's first reaction there has a record of its own. Earlier steps pressed their atoms into a tight place, and the value includes the relief of any strain there.", "r²SCAN+rVV10": -1.92, "HSE06-D3(BJ)": -1.93, "rev-vdW-DF2": -2.05, "RPBE": -2.29}, {"member": "1, (*Si)(*SiF)SiF₂, bond to *SiF (a chain bond)", "note": "Its own record lists a doubt. Earlier steps pressed their atoms into a tight place, and the value includes the relief of any strain there.", "r²SCAN+rVV10": -1.31, "CCSD(T) on a cluster": -1.26, "HSE06-D3(BJ)": -1.26, "rev-vdW-DF2": -1.35, "RPBE": -1.0, "ωB97M-V on a cluster": -1.28}, {"member": "2, (*Si)SiF₃, bond to *Si (a back bond)", "note": "Its own record lists a doubt. Earlier steps left its group in a pit, and the value includes the relief of any strain there.", "r²SCAN+rVV10": -2.51, "HSE06-D3(BJ)": -2.65, "rev-vdW-DF2": -2.78, "RPBE": -4.09}], "agreement": {"margin": 0.03, "all methods but CCSD(T) on a cluster and RPBE and ωB97M-V on a cluster": {"on_each_member's_sign": {"agree": 5, "disagree": 0}, "on_each_pair's_order": {"agree": 10, "disagree": 0}}, "all methods": {"on_each_member's_sign": {"agree": 5, "disagree": 0}, "on_each_pair's_order": {"agree": 10, "disagree": 0}}, "HSE06-D3(BJ) against r²SCAN+rVV10": {"on_each_member's_sign": {"agree": 5, "disagree": 0}, "on_each_pair's_order": {"agree": 10, "disagree": 0}, "mean_difference": 0.046, "mean_absolute_difference_as_percent_of_the_mean_size": 7.4, "mean_absolute_difference_in_changes_between_members_as_percent_of_their_mean_size": 16.0}, "rev-vdW-DF2 against r²SCAN+rVV10": {"on_each_member's_sign": {"agree": 5, "disagree": 0}, "on_each_pair's_order": {"agree": 10, "disagree": 0}, "mean_difference": -0.12, "mean_absolute_difference_as_percent_of_the_mean_size": 8.4, "mean_absolute_difference_in_changes_between_members_as_percent_of_their_mean_size": 10.5}, "RPBE against r²SCAN+rVV10": {"on_each_member's_sign": {"agree": 5, "disagree": 0}, "on_each_pair's_order": {"agree": 10, "disagree": 0}, "mean_difference": -0.248, "mean_absolute_difference_as_percent_of_the_mean_size": 37.1, "mean_absolute_difference_in_changes_between_members_as_percent_of_their_mean_size": 86.2}, "CCSD(T) on a cluster against r²SCAN+rVV10": {"on_each_member's_sign": {"agree": 2, "disagree": 0}, "on_each_pair's_order": {"agree": 1, "disagree": 0}, "mean_difference": 0.07, "mean_absolute_difference_as_percent_of_the_mean_size": 6.1, "mean_absolute_difference_in_changes_between_members_as_percent_of_their_mean_size": 12.5}, "ωB97M-V on a cluster against r²SCAN+rVV10": {"on_each_member's_sign": {"agree": 2, "disagree": 0}, "on_each_pair's_order": {"agree": 1, "disagree": 0}, "mean_difference": 0.045, "mean_absolute_difference_as_percent_of_the_mean_size": 3.9, "mean_absolute_difference_in_changes_between_members_as_percent_of_their_mean_size": 9.4}}}]}